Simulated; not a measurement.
{"formula": "SrErF5", "space_group": "C2/c", "property": "effective masses", "method": {"name": "r²SCAN without spin–orbit coupling or phonons, as the bare bands' conductivity masses, averaged over each edge's carriers at 300 K", "program": "Our DFT code and BoltzTraP2 26.3.1"}, "notes": ["A carrier's mass is the harmonic mean over directions.", "The distance to the next band is the least at one k-point, among the states within 0.1 eV of the edge.", "Real 4f levels, which are left out, can lie within the gap, and then take the place of a band edge.", "The remaining notes are on the crystal's structure and ground state.", "Er is calculated as trivalent, with its 4f electrons held in the core, so their moment and levels are left out. Its PAW file is pslibrary's, regenerated with an added f projector that was set by agreement with VASP.", "The gap in r²SCAN is usually too narrow, but the 4f levels that are left out, above all Pr's and Tb's, can really lie inside a wide gap, and make the real one narrower still."], "caution": "Some of these results are doubtful; see the notes after them.", "structure": {"cell": {"a": 4.261, "b": 15.535, "c": 5.627, "beta": 93.2}, "sites": [["Sr", "4e", 0, 0.1756, 0.25], ["Er", "4e", 0, 0.4243, 0.25], ["F", "4e", 0, 0.8773, 0.25], ["F", "8f", 0.0087, 0.3117, 0.0027], ["F", "8f", 0.2339, 0.4627, 0.6009]], "relaxed_in": "r²SCAN", "starting_structure": "a calculated one from the Alexandria database"}, "values": {"electron_mass_mₑ": 0.73, "electron_masses_by_direction_mₑ": {"along b": 0.67, "normal to the bc plane": 0.7, "along c": 0.84}, "electron_density_of_states_mass_mₑ": 0.7, "effective_density_of_conduction_states_at_300_K_per_cm3": 1.5e+19, "conduction_bottom_at": "Γ", "distance_to_the_next_conduction_band_eV": 0.6, "hole_mass_mₑ": 4.1, "hole_masses_by_direction_mₑ": {"at 21° from a": 2.2, "at 14° from [101]": 5.4, "along b": 10}, "hole_density_of_states_mass_mₑ": 3.7, "effective_density_of_valence_states_at_300_K_per_cm3": 1.8e+20, "valence_top_at": "Γ", "distance_to_the_next_valence_band_eV": 0.17}, "ground_state": {"method": "r²SCAN", "program": "our DFT code", "energy_above_hull_meV_per_atom": 12, "magnetic_order_without_4f_moments": "none"}, "notes_on_the_results": {"on_the_method": {"known_error": "We have no test on bands as narrow as its holes', whose masses depend strongly on the functional, and whose real carriers often hop as small polarons."}}, "run_times": {"this_property": ["Our DFT code, r²SCAN single point with band energies, 5 runs (14 atoms, 48 k-points): from 8 s (bands at 94 k-points) to 16 s (bands at 320 k-points) on 16 vCPUs (Intel Xeon), summing to 58 s.", "BoltzTraP2, band interpolation and Boltzmann transport (14 atoms, 8 bands, 501 irreducible k-points): 7 s on 4 vCPUs (Intel Xeon).", "Together these used 16 vCPU-minutes."]}}